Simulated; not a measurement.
{"step": "CH3CHCH* → CH2CHCH* + H*", "face": "θ-CuAl₂(001)", "about": "Part of a network of reactions for the thermal atomic layer deposition of CuAl2 on itself. The slab was cut from the crystal at rev-vdW-DF2's lattice (a = 6.044, c = 4.870 Å), and is 7.1 Å thick, with its lowest 55% of atoms held and Al outermost. In rev-vdW-DF2 it had the lowest surface energy of 29 endings of 9 low-index faces that aren't polar, each in its smallest cell, at chemical potentials midway between those of the film's equilibria with its two neighbouring solids. In rev-vdW-DF2's tests of this slab with Cl, CO and an adatom, a finer k-mesh than the energies' moved an energy of adsorption by up to 0.07 eV (5.8%), a wider cell (where the site was the same) by 0.02 eV (1.8%), and more held layers by 0.10 eV (8.0%), where the percentages are of those energies' mean size. The film is taken to be this form of the crystal, though it may grow in another, or be amorphous.", "method": "Plane-wave PAW DFT in our DFT code. rev-vdW-DF2 made the structures and vibrations, from starts that learned potentials proposed, and r²SCAN+rVV10, optB88-vdW and RPBE are single points on those structures. optB88-vdW is close kin to rev-vdW-DF2, so their agreement shows little, and RPBE has no dispersion, so it binds large fragments too weakly. A star marks what is adsorbed. Each fragment is alone in its cell on a clean face, where a film that grows is crowded and rough. Energies are electronic, with no zero-point energy unless they say so. The slab is Al64Cu24, with its lowest 48 atoms held, in a cell of 1.46 nm² by 25 Å, with a dipole correction. Its k-mesh is 3×3 for structures and 3×3 for energies, which are extrapolated from a Gaussian smearing of 0.2 eV. Each energy had a search for lower electronic states. rev-vdW-DF2's also tested for a magnet, and the other methods have spin only where it found one. Wavenumbers are with the slab held still, so by the reduced mass the stretch of a bond to one of its atoms is too low, by up to about half where that atom is much the lighter. Reactants and products are each at their lowest found, and apart, from runs that aren't among those timed here. Atoms count as bonded within 1.22 times the sum of their covalent radii plus 0.1 Å, and hollows of different stacking aren't told apart.", "search": "The learned potential PET-MAD began 18 scans and 40 guesses with the bonds half made, and refined the lowest, which it also tried at 24 other places. Another learned potential climbed from 32 copies of the lowest tops. DFT tried 1 of the lowest paths, and a lower one may exist. Moves between sites and conformers are taken to be faster than the step. One calculator jumped between all these structures, which is the likely cause of any warning on its trajectory's energy.", "known_errors": ["Against 15 barriers of small molecules on Ru, Rh, Ir and NiAl, derived from measurements (three are those of functionals that match molecular beams, one of them RPBE), the mean absolute error was 0.41 eV (46% of the mean size) in rev-vdW-DF2, 0.50 (55%) in r²SCAN+rVV10, 0.35 (39%) in optB88-vdW and 0.16 (18%) in RPBE. On average rev-vdW-DF2 put the 7 from the gas 0.56 eV (77%) too low, the 5 splittings on the surface 0.29 eV (31%) too low and the 3 recombinations 0.28 eV (22%) too high. In rev-vdW-DF2, 29 differences between them of over 0.2 eV (0.87 on average) were 58% off, and 86% had the right sign. So rev-vdW-DF2 missed our pass mark (0.2 eV and 25%, with differences under 50% off and 85% right in sign). RPBE met it. Trends between faces are barely tested. No measured case had a halogen, a precursor or a large ligand, or was on Mo or a silicide.", "A random 162 steps were searched again on PET-MAD alone, about three times as hard and from another seed. In rev-vdW-DF2 its top was over 0.1 eV lower (about 14% of a typical barrier) in 24, and that much higher in 11. Only 10 of the lower ones were converged saddles that lead to the products, and those were at most 0.5 eV lower.", "As a test of the program alone, VASP made r²SCAN+rVV10 single points on the same structures for 1099 steps of smaller fragments without spin. Its barriers differed from our DFT code's by a mean 0.004 eV (0.6% of their mean size), and by at most 0.03."], "outcome": "The top is a saddle that was converged on DFT's forces, with a negative curvature along its mode. DFT relaxations from its two sides gave the structures before and after it. Those could stop at 0.05 eV/Å, so either may be a shelf and no true minimum.", "top_above_the_reactants_eV": {"rev-vdW-DF2": 1.22, "r²SCAN+rVV10": 1.28, "optB88-vdW": 1.23, "RPBE": 1.29, "range": "0.07 eV, 6% of their mean size (0.06 eV without RPBE)"}, "reaction_energy_eV": {"rev-vdW-DF2": 0.57, "r²SCAN+rVV10": 0.55, "optB88-vdW": 0.54, "RPBE": 0.59, "range": "0.05 eV, 9% of their mean size (0.03 eV without RPBE)", "signs": "agree"}, "rates": {"about": "By transition-state theory, at kT/h over the highest in free energy of the top and the two sides, with no tunnelling, diffusion or count of equivalent paths. Where two fragments meet, a constant is per site, and is to be multiplied by both coverages. The adsorbate's atoms vibrate harmonically on a rigid slab, with imaginary modes and those under 50 cm⁻¹ raised to that, which understates the entropy of what is loosely bound.", "°C": [200, 300, 400], "forward": {"rev-vdW-DF2_zero_point_change_to_the_top_eV": -0.17, "rev-vdW-DF2_prefactor_over_the_top_at_300_°C_per_s": "4.7e+12", "log10_rate_constant_per_s": {"rev-vdW-DF2": [1.4, 3.5, 4.9], "r²SCAN+rVV10": [0.8, 2.9, 4.4], "optB88-vdW": [1.3, 3.4, 4.8], "RPBE": [0.7, 2.8, 4.4], "range": [0.7, 0.7, 0.5], "range_without_RPBE": [0.6, 0.6, 0.5]}}, "backward": {"rev-vdW-DF2_zero_point_change_to_the_top_eV": -0.04, "rev-vdW-DF2_prefactor_over_the_top_at_300_°C_per_s": "3.2e+12", "log10_rate_constant_per_s": {"rev-vdW-DF2": [6.0, 7.2, 8.0], "r²SCAN+rVV10": [5.2, 6.5, 7.4], "optB88-vdW": [5.6, 6.8, 7.7], "RPBE": [5.5, 6.7, 7.6], "range": [0.8, 0.7, 0.6], "range_without_RPBE": [0.8, 0.7, 0.6]}}}, "in_rev-vdW-DF2": {"apart": {"CH3CHCH*": "C to 2 Al; C to 1 Al", "CH2CHCH*": "C to 2 Al; C to 1 Al", "H*": "H to 1 Al"}, "along_the_path": {"before": {"eV_against_the_top_on_the_structures_mesh": -1.22, "parting_C5–H7_Å": 1.11, "bonded": "C to 2 Al; C to 1 Al"}, "top": {"eV_against_the_top_on_the_structures_mesh": 0.0, "parting_C5–H7_Å": 1.76, "bonded": "C to 2 Al; C to 1 Al; H to 1 Al"}, "after": {"eV_against_the_top_on_the_structures_mesh": -0.66, "parting_C5–H7_Å": 3.0, "bonded": "C to 2 Al; C to 1 Al; H to 1 Al"}}, "at_the_top": {"bonds_to_the_slab_Å": {"C1–Al(s)": [2.0, 2.02], "C3–Al(s)": [2.2], "H7–Al(s)": [1.73]}, "own_bonds_Å": {"C1–H2": 1.11, "C1–C3": 1.53, "C3–H4": 1.1, "C3–C5": 1.41, "C5–H6": 1.09, "C5–H8": 1.09}, "bader_charge_e": -2.18, "bader_charges_e": {"C1": -1.32, "H2": 0.01, "C3": -0.38, "H4": 0.01, "C5": -0.05, "H6": 0.05, "H7": -0.55, "H8": 0.04}, "work_function_eV": {"clean": 4.06, "with_it": 3.9}, "largest_move_of_a_slab_atom_Å": 0.46, "wavenumbers_cm-1": "678i 139 216 287 316 365 476 519 572 691 734 832 879 912 1069 1084 1182 1298 1361 1453 2888 2937 3025 3119", "structure_Å": "C1 0.00 0.00 1.44; H2 -0.53 -0.57 2.23; C3 1.02 0.97 2.02; H4 1.97 0.52 2.37; C5 0.68 2.16 2.68; H6 1.34 2.57 3.44; H7 1.03 3.63 1.78; H8 -0.37 2.48 2.72; Al(s) 0.78 -1.26 0.06; Al(s) -1.27 0.83 0.13; Al(s) 1.88 1.76 0.16; Al(s) 0.93 4.58 0.34"}}, "run_times": ["a search for a fragment's poses with the learned potential PET-MAD (96 atoms): 474 s on 16 vCPUs (AMD EPYC).", "a search for a step's saddles with the learned potential PET-MAD (96 atoms): 867 s on 16 vCPUs (Intel Xeon).", "rev-vdW-DF2 search for a saddle and its ends in our DFT code, with the learned potential PET-MAD choosing the steps (96 atoms): 2,102 s on 16 vCPUs (Intel Xeon).", "rev-vdW-DF2 relaxation of a slab in our DFT code (88 atoms): 45 s on 16 vCPUs (AMD EPYC).", "rev-vdW-DF2 single point on a slab in our DFT code, with a search for lower electronic states, 3 runs (88 to 96 atoms): 29 to 570 s each on 16 vCPUs (AMD EPYC, Intel Xeon).", "r²SCAN+rVV10 single point on a slab in our DFT code, with a search for lower electronic states, 2 runs (88 to 96 atoms): 112 to 143 s each on 16 vCPUs (AMD EPYC).", "optB88-vdW single point on a slab in our DFT code, with a search for lower electronic states, 2 runs (88 to 96 atoms): 32 to 42 s each on 16 vCPUs (AMD EPYC).", "RPBE single point on a slab in our DFT code, with a search for lower electronic states, 2 runs (88 to 96 atoms): 34 to 108 s each on 16 vCPUs (AMD EPYC, Intel Xeon).", "searches for saddles and their ends with a learned potential, and not DFT (96 atoms): 22 s on one shared H100.", "rev-vdW-DF2 force constants of an adsorbate by finite differences in our DFT code, 2 runs (96 atoms): 528 to 627 s each on 16 vCPUs (AMD EPYC)."]}